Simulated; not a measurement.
{"formula": "ZrPtSi", "space_group": "Pnma", "property": "dilute substitutional solute", "of": {"solute": "Ga"}, "method": {"name": "r²SCAN supercell, relaxed in a fixed cell and corrected for its strain", "program": "dft", "known_error": "In pure non-magnetic metals, plain r²SCAN missed 22 measured heats of solution by 0.13 eV on average and up to 0.5, 32 changes of volume by 0.6 Å³ and up to 3.8, with transition metals' the worst, and 18 bindings with a vacancy by 0.07 eV and up to 0.2, and all three heats at saturation were 0.3 to 0.7 eV too high; no compound was checked."}, "notes": ["One atom of Ga took the place of one of Si or Pt or Zr in a supercell of 48 atoms that repeats every 10.1 Å, and the atoms were relaxed in the fixed cell. Each of three unlike sites was calculated.", "The values leave out spin–orbit coupling."], "caution": "Some of these results are doubtful; see the notes after them.", "structure": {"cell": {"a": 6.629, "b": 3.912, "c": 7.567}, "sites": [["Zr", "4c", 0.024, 0.25, 0.1781], ["Pt", "4c", 0.1453, 0.25, 0.5647], ["Si", "4c", 0.2641, 0.25, 0.8785]], "relaxed_in": "r²SCAN", "starting_structure": "a measured one from the Crystallography Open Database"}, "values": {"replaces": "Si", "heat_of_solution_from_its_element_eV": -0.64, "chemical_potential_of_the_replaced_atom_for_that_heat_from_its_element_eV": -1.29, "heat_of_solution_at_saturation_eV": 0.19, "change_of_volume_Å3_per_solute_atom": 2.5}, "ground_state": {"method": "r²SCAN", "program": "dft", "energy_above_hull_meV_per_atom": 0, "magnetic_order": "none"}, "notes_on_the_results": {"notes": ["Its heat of solution on Si is −0.64 eV, counted from α-Ga (space group Cmce), so dissolving it gives off heat. That is for the growth of the host that favours the solute most, with a chemical potential, counted from the element at 0 K, of −1.29 eV for Si, in equilibrium with solid ZrPt from the Materials Project. The heat would be 0.69 eV on Pt and 1.62 eV on Zr, in the growth that favours each. So those differences needn't be site preferences. The Ga prefers the site of Si to that of Pt by 1.33 eV where the host is grown poorest in Si, the site of Si to that of Pt by 0.05 eV where it is poorest in Pt, and the site of Si to that of Pt by 0.40 eV where it is poorest in Zr. At saturation the heat on Si is 0.19 eV, with chemical potentials, counted from the elements at 0 K, of −0.20 eV for Ga and −0.66 eV for Si, in equilibrium with solid ZrPtGa from the Materials Project. The higher the heat at saturation, the less dissolves.", "With the Ga on Si, relaxing moves the nearest atoms: 4 Pt by 0.05 Å outwards; 5 Zr by 0.01 Å outwards. The Ga stays on the site, and as nearest neighbours has 4 Pt at 2.54 to 2.63 Å and 5 Zr at 2.77 to 2.86 Å. By the cell's stress and the host's bulk modulus, each atom of Ga would swell the crystal by 2.5 Å³, or 16% of a mean atom's volume. This state has no moments, and no run started with one on the solute.", "On Pt the Ga would change the volume by +1.2 Å³, and has 4 Si at 2.48 to 2.69 Å, 5 Zr at 2.94 to 2.98 Å and 2 Pt at 3.07 Å. On Zr it would change the volume by −0.8 Å³, ends 0.50 Å off the site, and has 3 Si at 2.54 to 2.72 Å, 3 Pt at 2.72 to 3.03 Å and 1 Zr at 2.93 Å.", "No site between the atoms was calculated. Each cell was relaxed again after the Ga had been pushed 0.3 Å off its place, so that no symmetry could hold it. That lowered the cell's energy by 0.02 eV for the lone Ga on Zr, and the results above are for that form. A lower form may still have been missed. Zero-point motion and the entropy of vibrations are left out."]}, "run_times": {"this_property": ["Choice of a supercell: 2 s on 16 vCPUs (AMD EPYC).", "r²SCAN single point, 11 runs: from 10 s (12 atoms, 864 k-points) to 3.3 min (48 atoms, 6×6×6 k-mesh) on 16 vCPUs (AMD EPYC), summing to 14 min.", "r²SCAN relaxation in a fixed cell, 10 runs (48 atoms, 3×3×3 k-mesh): from 33 s (4 steps) to 85 s (9 steps) on 16 vCPUs (AMD EPYC), summing to 8.2 min.", "Together these used 6.0 vCPU-hours.", "Its runs, timed or not, include those on the perfect crystal, but not any shared ones behind its elements' energies and its competing phases."]}}